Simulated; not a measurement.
{"formula": "LiFeF4", "space_group": "C2/c", "property": "relaxed structure and formation energy", "method": {"name": "r²SCAN+U (U = 2.5 eV on Fe)", "program": "dft", "known_error": "On oxides and halides with a U in our tests, it missed measured formation enthalpies by 0.03 eV per atom and volumes by 1% on average. Its competing phases and elements may have used any of our builds. Put on one zero, their energies agreed within 0.13 meV per atom in nine of ten, but about one magnetic run in fifty ended in another state."}, "notes": ["A learned potential took the relaxation's first steps, and DFT finished it. No distortion of lower symmetry was looked for, except any that an order of spins or orbitals brings, so the crystal may be unstable against one.", "The hull is built from a list of measured and predicted phases of these elements, in the same method. Most of those were relaxed by a learned potential and then loosely by DFT, which in a few left the potential's cell as it was.", "The energies of the metals with a U, and of O₂, F₂ and Cl₂, each have a shift that is fitted to measured formation enthalpies.", "In our tests on fluorides of Cr and Co, the method favoured the metal's higher valence by about 0.2 eV per metal atom, which bears on the energy above the hull.", "A label such as F1 counts that element's sites, in the structure's order.", "The formation energy is relative to bcc Li, Fe's fitted energy and F₂'s fitted energy.", "Its gap is called direct or indirect in the zone of the magnetic cell, which is twice as large as the crystal's primitive cell and folds its bands.", "In our tests on five chlorides and bromides, the gap in r²SCAN with a U was up to 1.5 eV too narrow. We have tested no fluoride, whose gap may be several eV too narrow.", "r²SCAN+U can choose the wrong magnetic order, or give one to a crystal that really has none."], "values": {"formation_energy_eV_per_atom": -2.813, "energy_above_hull_meV_per_atom": 15, "band_gap_eV": 3.97, "gap_is_direct": true, "least_direct_gap_eV": 3.97, "density_g_per_cm3": 2.85, "volume_Å3_per_atom": 13.47, "magnetic_order": "antiferromagnetic", "kind_of_order_is_decided_in_this_method": true, "net_moment_μB_per_formula_unit": 0.0, "dimensions_of_bonding": 3, "is_polar": false, "nearest_neighbours_Å": {"Li–F": 1.88, "Fe–F": 1.92}, "neighbours": {"Li": "4 F at 1.88 Å [LiF₄, with angles of 88, 108, 136 and 139°]", "Fe": "6 F (2 at 1.92, 2 at 1.94 and 2 at 1.95 Å) [FeF₆ octahedron]", "F1": "2 Li at 1.88 Å and 1 Fe at 1.92 Å", "F2": "2 Fe at 1.94 and 1.95 Å (146° apart)"}, "shortest_distances_of_other_pairs_Å": {"Li–Li": 2.71, "Li–Fe": 3.43, "Fe–Fe": 3.72}, "lowest_mixture_of_other_formulas": [{"formula": "Li3FeF6", "space_group": "Pna2_1", "share_of_atoms": 0.556, "formation_energy_eV_per_atom": -2.974, "structure_is_from": "the Materials Project"}, {"formula": "FeF3", "space_group": "R-3c", "share_of_atoms": 0.444, "formation_energy_eV_per_atom": -2.638, "structure_is_from": "the Materials Project"}], "energy_above_that_mixture_meV_per_atom": 11}, "structure": {"cell": {"a": 11.72, "b": 5.099, "c": 5.41, "beta": 91.77}, "sites": [["Li", "4e", 0, 0.5042, 0.25], ["Fe", "4c", 0.25, 0.25, 0], ["F", "8f", 0.0946, 0.3662, 0.0086], ["F", "8f", 0.2119, 0.0519, 0.7019]], "relaxed_in": "r²SCAN+U (U = 2.5 eV on Fe)", "before_relaxation": {"source": "a calculated one from the Alexandria database", "space_group": "C2/c", "cell": {"a": 11.849, "b": 5.188, "c": 5.507, "beta": 91.53}, "sites": [["Li", "4e", 0, 0.5035, 0.25], ["Fe", "4c", 0.25, 0.25, 0], ["F", "8f", 0.0944, 0.3622, 0.0072], ["F", "8f", 0.2119, 0.0465, 0.7071]]}}, "notes_on_the_results": {"notes": ["Through its 4 F, Li shares edges with 2 Li, and corners with 4 Fe. Through its 6 F, Fe shares corners with 4 Li and 4 Fe (Fe–F–Fe 146°).", "The crystal lies 15 meV per atom above another structure of this formula, one from our own calculations in space group Pbcn. That structure has a formation energy of −2.828 eV per atom and 10.3 Å³ per atom, and is listed with 24 atoms in its primitive cell. On its own mesh of k-points, that structure's gap is 3.9 eV in r²SCAN+U (a full calculation may find another magnetic order, and a gap that differs by about 1 eV).", "Occupations of the d shells' natural orbitals, out of 1 for each spin, with U = 2.5 eV on Fe: Fe, majority 0.99 × 5 and minority 0.21, 0.19, 0.08 × 2, 0.07."]}, "run_times": {"relaxation_and_ground_state": ["The learned potential PET-OMat, first guess at the structure, which DFT may not use (12 atoms): 8 s on 4 vCPUs (Intel Xeon).", "r²SCAN+U single point, 13 runs: from 4 s (12 atoms, 36 k-points, light settings) to 15 s (12 atoms, 72 k-points, spin-polarised) on 4 vCPUs (Intel Xeon), summing to 1.8 min.", "r²SCAN+U single point, 3 runs (spin-polarised): from 4 s (24 atoms, 24 k-points, light settings) to 22 s (24 atoms, 120 k-points) on 16 vCPUs, summing to 35 s.", "r²SCAN+U relaxation, 2 runs (spin-polarised, 6 steps): 7 s (24 atoms, 32 k-points) and 22 s (12 atoms, 72 k-points) on 16 vCPUs.", "r²SCAN+U single point with band energies, 2 runs (24 atoms, 120 k-points, spin-polarised): 15 s (bands at 89 k-points) and 18 s (bands at 22 k-points) on 16 vCPUs.", "Together these used 34 vCPU-minutes."]}}